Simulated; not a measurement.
{"formula": "Ag5(SeO4)F2", "space_group": "Amm2", "property": "electric field gradients and quadrupole couplings", "method": {"name": "r²SCAN", "program": "dft", "known_error": "In our tests on 74 crystals, 83 quadrupole couplings of various elements lay typically 10% from the measured ones, and within 25% four times in five, though small ones can be far off."}, "notes": ["The gradients are for atoms at rest. Vzz is the tensor's principal value of largest size. A coupling is the size of eQVzz/h, for the isotope's tabulated quadrupole moment Q (Stone, IAEA, INDC(NDS)-0833, 2021). A site's number counts its element's sites in the structure's order."], "caution": "Some of these results are doubtful; see the notes after them.", "structure": {"cell": {"a": 6.571, "b": 10.768, "c": 5.31}, "sites": [["Ag", "2a", 0, 0, 0], ["Ag", "8f", 0.2769, 0.1901, 0.5032], ["Se", "2b", 0.5, 0, 0.0725], ["O", "4c", 0.2942, 0, 0.2637], ["O", "4e", 0.5, 0.1293, 0.8942], ["F", "4d", 0, 0.1874, 0.786]], "relaxed_in": "r²SCAN", "starting_structure": "a calculated one from the Alexandria database"}, "values": {"sites": {"Ag1": {"Vzz_1e21_V_per_m2": -4.08, "asymmetry": 0.34}, "Ag2": {"Vzz_1e21_V_per_m2": -2.37, "asymmetry": 0.76}, "Se": {"Vzz_1e21_V_per_m2": 0.6, "asymmetry": 0.77}, "O1": {"Vzz_1e21_V_per_m2": 15.3, "asymmetry": 0.07, "Vzz_axis": "towards a neighbouring Se", "isotope": "17O", "quadrupole_coupling_size_MHz": 9.45, "highest_NQR_line_MHz": 2.83}, "O2": {"Vzz_1e21_V_per_m2": 17.4, "asymmetry": 0.01, "Vzz_axis": "towards a neighbouring Se", "isotope": "17O", "quadrupole_coupling_size_MHz": 10.8, "highest_NQR_line_MHz": 3.23}, "F": {"Vzz_1e21_V_per_m2": 2.34, "asymmetry": 0.86}}}, "ground_state": {"method": "r²SCAN", "program": "dft", "energy_above_hull_meV_per_atom": 125, "magnetic_order": "none"}, "notes_on_the_results": {"notes": ["By Löwdin's projections, O1's p orbital along the axis of Vzz holds 1.38 electrons, and the two across it 1.79 each on average; O2's p orbital along the axis of Vzz holds 1.36 electrons, and the two across it 1.80 each on average. These counts move charge from anions to cations, so they compare only between sites with like neighbours, and to about 0.03 electron. In our tests such counts followed large changes of a gradient, but not always those of about 10%.", "At Ag1, Ag2, Se and F, a coarser mesh of k-points may change the gradient by up to a quarter, or by 0.04 × 10²¹ V/m² where it is small.", "Where the asymmetry is near 1, Vzz's sign and axis say little.", "The remaining notes are on the crystal's structure and ground state.", "Started from a learned potential's guess instead, DFT relaxes the crystal into another form, with space group Amm2 and 14.63 Å³ per atom, which is 20 meV per atom lower, and which the energy above the hull doesn't count."]}, "run_times": {"this_property": ["r²SCAN single point with electric field gradients, 2 runs (12 atoms): 8 s (480 k-points) and 37 s (960 k-points) on 16 vCPUs.", "r²SCAN single point (12 atoms, 480 k-points): 11 s on 16 vCPUs (AMD EPYC).", "Together these used 15 vCPU-minutes."]}}